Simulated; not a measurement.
{"material": "amorphous SiO₂/largely crystalline HfO₂ with an oxide layer of 50% Sc and 50% Ta, at 10.9×10¹⁴ cations/cm²", "family": "thinner and thicker dipole layers between amorphous silica and largely crystalline hafnia", "design": {"dopant": "Ta", "codopant": "Sc", "share": 50, "cations": 12}, "added_cations_1e14_per_cm2": {"Sc": 5.44, "Ta": 5.44}, "method": "Learned potentials made this structure. NEP89 quenched the two films, and PET-MAD relaxed them, and then, with every mass set to 25 u, melted the middle of the stack at 5000 K, held it at 3200 K for 4.5 ps, cooled it to 1400 K in 9 ps and then to 100 K, and relaxed it. r²SCAN at 500 eV (PAW, Γ point, dipole correction) then relaxed it for up to 12 steps, towards 0.12 eV/Å. Atoms tagged 0 stayed where the potentials put them, and those tagged 2 moved as one body. The undoped stacks' and crystalline oxides' values were calculated beforehand in the DFT code, with the same PAW files. A threshold shift is the vacuum step of a blank, which is the same stack with a layer of HfO₂, less this stack's. The blank's layer has as many cations as this one. What HSE06 adds to the blank is taken from a blank with eight. No cell was tested for whether bonds still join the silica to the hafnia.", "check_against_measurements": "At this dose the method failed its check. With La, Al and Y, mean shifts from the blank were 0.37 V off, where predicting no shift gives 0.29, though the three came out in the measured order. From the stack with no layer, which wasn't the check's zero, they were 0.20 V off. The measured values were interpolated or scaled from other doses, and the other elements and quantities are unchecked at this one. Measured with Sc alone, in other stacks: −0.05 V for a whole film of its oxide, with fixed charge taken out (Adachi et al., ECS Transactions 11(4), 157, 2007). Measured with Ta alone, in other stacks: about +0.1 V from a cap of unknown dose (Sato et al., VLSI Symposium 2008).", "limits": "There is no silicon channel, gate metal or fixed charge, and the layer was put at the interface by hand. The potentials have no explicit long-range electrostatics. PET-MAD's energies favour large dipoles more than r²SCAN's do, so it probably exaggerates differences between layers. The slab's free faces can set its gap. The melt's height is fixed by an assumed volume for each oxide, which the added thickness mostly repeats.", "note": "This is one small glass. Its step scatters from glass to glass by 0.6 to 1.2 V, depending on the layer, so only the mean of many is a prediction. A state's shares are as the DFT code divides it among the atoms, and another division would give other shares.", "zero_of_the_shifts": "The blank only adds HfO₂ to HfO₂, which should shift nothing, yet its vacuum step lies 0.41 ± 0.05 V from that of the stack with no layer, for an unknown cause. So the zero of these shifts is unsure by about that much, and those from the blank were mostly more negative than the measured ones. This layer's mean shift is negative from the blank and positive from the stack with no layer, so the calculation doesn't show which way it moves a threshold.", "threshold_shift_of_all_cells_V": {"mean": -0.111, "standard_error": 0.075, "cells": 128, "mean_from_the_stack_with_no_layer": 0.299}, "r2SCAN": {"vacuum_step_hafnia_less_silica_eV": -1.513, "slab_gap_eV": 3.583, "highest_filled_state_shares": {"Si": 0.0, "O": 0.93, "Hf": 0.03, "Ta": 0.01, "Sc": 0.02}, "lowest_empty_state_shares": {"Si": 0.0, "O": 0.33, "Hf": 0.06, "Ta": 0.59, "Sc": 0.01}, "threshold_shift_V": 0.808, "largest_force_left_eV_per_angstrom": 0.088, "dopants": {"Sc": {"effective_coordination_number": 5.29, "oxygen_bond_angstrom": 2.101, "share_of_its_oxygens_on_Si": 0.32, "share_of_its_oxygens_on_Hf": 0.64}, "Ta": {"effective_coordination_number": 4.88, "oxygen_bond_angstrom": 1.928, "share_of_its_oxygens_on_Si": 0.23, "share_of_its_oxygens_on_Hf": 0.58}}, "Si_O_Si_bridges": 40, "oxygens_on_one_Si": 15, "O_O_bonds": 0}, "structure_from_the_learned_potentials": {"cell_angstrom": [10.5, 10.5, 30.0], "elements": "Si Si O O Si O Si O O O O O Si O O O Si O O O O Si O O Si O O O O O Si O O O O O O Si O O Si O O O Si O O O O O O Si O Si O O O Si O Si Si O Si Si Si Si Si O Si O Si O O O O Hf O Hf O O Hf O O Hf Hf Hf O Hf Hf O Hf O O O O O O O O Hf Hf O O O Hf Hf O Hf O O O O O Hf O O Hf Hf O O O Hf O O O O O Hf O O O Hf Hf O O O O Hf Hf Hf O O O O O O O Ta O Ta Ta Sc O O O Sc O O Ta O O O O O O Ta O Sc O O O Sc O O O Ta O Sc O Sc", "tags": "111011001010100101001111001110011000111011100111001000000111101000000110222122221111121121111222212122212212221121122211112111211122212211212121111111111111111111111111111111111111", "positions_angstrom": [[10.338, 5.748, 16.735], [9.644, 5.552, 13.926], [9.498, 7.584, 9.84], [8.092, 8.083, 7.522], [0.129, 2.613, 8.846], [0.148, 5.294, 15.184], [3.524, 4.917, 7.548], [3.116, 3.634, 6.603], [5.404, 9.474, 9.904], [4.098, 6.416, 5.056], [3.296, 2.736, 10.983], [0.769, 2.7, 5.627], [5.14, 1.729, 13.579], [2.774, 8.664, 6.026], [2.64, 6.227, 7.189], [7.604, 1.744, 9.5], [5.498, 5.743, 5.688], [0.065, 3.629, 10.148], [1.29, 6.825, 5.1], [4.812, 10.078, 5.62], [6.839, 1.704, 18.239], [4.346, 3.244, 9.879], [10.217, 2.978, 12.773], [3.238, 0.234, 10.578], [6.309, 0.128, 5.814], [5.06, 5.32, 7.195], [5.334, 6.739, 9.709], [5.78, 3.808, 10.136], [3.458, 4.281, 9.02], [6.863, 2.955, 7.257], [2.055, 2.389, 6.583], [4.967, 1.663, 9.063], [6.116, 6.0, 15.141], [10.346, 6.828, 7.441], [1.585, 2.335, 8.141], [8.13, 5.674, 8.535], [1.282, 1.097, 12.014], [8.775, 0.824, 10.137], [6.222, 1.946, 12.434], [6.619, 6.899, 5.632], [10.319, 1.372, 12.68], [10.137, 1.153, 9.337], [7.188, 7.739, 11.037], [3.594, 10.123, 8.055], [2.75, 7.057, 5.795], [10.289, 5.393, 12.42], [8.232, 4.214, 11.35], [8.301, 9.821, 9.938], [6.418, 1.572, 5.055], [9.166, 7.465, 5.2], [9.07, 1.073, 11.69], [3.431, 10.082, 6.449], [10.021, 4.987, 5.69], [7.791, 7.989, 5.915], [2.642, 0.963, 6.085], [6.151, 4.342, 5.081], [6.517, 0.387, 7.399], [5.572, 7.997, 10.64], [3.568, 8.045, 16.726], [4.312, 0.038, 9.415], [2.834, 1.337, 11.693], [9.66, 3.036, 7.61], [9.828, 4.054, 11.579], [9.029, 7.041, 8.361], [10.364, 6.546, 5.83], [6.956, 3.012, 5.624], [6.589, 1.735, 8.285], [8.534, 3.008, 5.228], [9.867, 3.431, 6.035], [8.305, 4.671, 14.19], [8.608, 8.514, 10.829], [7.341, 9.453, 5.362], [6.028, 7.419, 24.939], [8.42, 9.168, 22.932], [3.22, 0.418, 24.886], [6.137, 3.755, 19.116], [5.698, 2.169, 23.128], [9.837, 0.415, 23.417], [6.027, 0.419, 24.939], [3.17, 9.169, 22.93], [2.176, 7.671, 18.289], [1.491, 5.893, 19.627], [4.364, 4.026, 21.149], [3.101, 2.314, 20.684], [8.022, 5.808, 20.888], [7.171, 9.168, 24.516], [1.888, 0.669, 20.404], [8.509, 2.045, 20.879], [4.586, 7.418, 23.412], [5.918, 5.483, 12.43], [2.996, 9.436, 20.888], [3.793, 6.404, 18.804], [10.123, 0.474, 14.034], [5.698, 5.668, 23.127], [3.17, 2.17, 22.93], [0.778, 0.415, 24.942], [3.17, 5.672, 22.93], [9.965, 0.601, 17.23], [8.468, 3.919, 24.891], [4.544, 6.08, 16.516], [1.923, 5.666, 24.517], [6.027, 3.92, 24.941], [0.448, 9.167, 23.129], [4.19, 9.233, 19.323], [7.172, 5.668, 24.517], [1.923, 2.166, 24.517], [8.792, 6.289, 16.801], [7.172, 2.167, 24.518], [0.778, 3.916, 24.945], [3.218, 3.918, 24.885], [5.312, 8.512, 14.652], [3.99, 7.435, 21.261], [8.419, 2.169, 22.933], [5.648, 2.09, 16.348], [7.244, 3.578, 20.79], [3.219, 7.419, 24.888], [9.835, 7.416, 23.417], [4.586, 3.919, 23.413], [4.359, 0.498, 21.252], [9.742, 3.818, 21.321], [6.922, 7.564, 21.024], [3.153, 5.599, 20.781], [0.447, 5.666, 23.13], [4.644, 2.206, 19.335], [1.446, 8.678, 19.881], [9.34, 9.103, 18.997], [0.447, 2.167, 23.132], [5.619, 0.317, 19.345], [6.286, 5.635, 19.71], [1.962, 3.011, 18.859], [0.779, 7.416, 24.942], [1.924, 9.165, 24.516], [9.835, 3.916, 23.418], [6.13, 7.161, 17.457], [8.468, 7.419, 24.892], [8.469, 0.417, 24.89], [6.845, 9.124, 19.005], [8.257, 9.072, 20.746], [4.587, 0.42, 23.414], [0.24, 0.01, 19.187], [5.698, 9.169, 23.126], [9.696, 0.243, 21.189], [8.419, 5.67, 22.932], [9.432, 5.516, 19.52], [1.596, 9.89, 17.643], [7.143, 0.514, 20.721], [5.283, 3.111, 14.461], [5.168, 6.806, 13.6], [1.808, 3.939, 21.099], [4.346, 9.583, 15.813], [0.353, 4.293, 19.721], [7.87, 8.165, 17.384], [9.198, 8.956, 12.26], [0.363, 8.956, 15.271], [3.655, 2.301, 16.717], [5.525, 7.518, 19.455], [7.877, 4.009, 18.073], [9.838, 2.157, 19.317], [0.928, 0.167, 16.007], [9.397, 7.425, 21.36], [7.554, 2.69, 15.874], [4.793, 7.974, 12.058], [5.399, 0.67, 14.82], [5.498, 4.242, 17.112], [0.749, 6.971, 17.22], [2.145, 3.28, 16.976], [8.07, 9.136, 15.574], [6.866, 5.468, 10.076], [9.225, 7.118, 14.059], [2.728, 10.332, 15.272], [3.672, 1.268, 13.05], [8.664, 2.275, 17.479], [3.691, 6.285, 14.49], [0.198, 4.328, 17.562], [2.814, 4.957, 16.637], [9.32, 8.965, 14.23], [5.183, 0.073, 17.203], [7.408, 4.79, 16.201], [1.119, 2.103, 15.84], [6.88, 3.822, 12.92]]}, "structure_after_r2SCAN": {"cell_angstrom": [10.5, 10.5, 30.0], "elements": "Si Si O O Si O Si O O O O O Si O O O Si O O O O Si O O Si O O O O O Si O O O O O O Si O O Si O O O Si O O O O O O Si O Si O O O Si O Si Si O Si Si Si Si Si O Si O Si O O O O Hf O Hf O O Hf O O Hf Hf Hf O Hf Hf O Hf O O O O O O O O Hf Hf O O O Hf Hf O Hf O O O O O Hf O O Hf Hf O O O Hf O O O O O Hf O O O Hf Hf O O O O Hf Hf Hf O O O O O O O Ta O Ta Ta Sc O O O Sc O O Ta O O O O O O Ta O Sc O O O Sc O O O Ta O Sc O Sc", "tags": "111011001010100101001111001110011000111011100111001000000111101000000110222122221111121121111222212122212212221121122211112111211122212211212121111111111111111111111111111111111111", "positions_angstrom": [[11.044, 5.699, 16.462], [10.143, 5.63, 13.768], [9.44, 7.552, 9.863], [8.092, 8.083, 7.522], [0.14, 2.592, 8.815], [0.771, 5.285, 14.894], [3.524, 4.917, 7.548], [3.116, 3.634, 6.603], [5.468, 9.525, 9.876], [4.098, 6.416, 5.056], [3.422, 2.768, 10.985], [0.769, 2.7, 5.627], [5.483, 1.754, 13.416], [2.774, 8.664, 6.026], [2.64, 6.227, 7.189], [7.621, 1.727, 9.487], [5.498, 5.743, 5.688], [0.154, 3.607, 10.089], [1.29, 6.825, 5.1], [4.812, 10.078, 5.62], [7.51, 1.658, 18.033], [4.381, 3.254, 9.803], [10.354, 3.034, 12.722], [3.289, 0.244, 10.565], [6.309, 0.128, 5.814], [5.06, 5.32, 7.195], [5.626, 6.819, 9.608], [5.849, 3.764, 9.868], [3.433, 4.307, 9.028], [6.863, 2.955, 7.257], [2.055, 2.389, 6.583], [4.962, 1.647, 9.017], [6.463, 5.725, 14.806], [10.346, 6.828, 7.441], [1.585, 2.335, 8.141], [8.13, 5.674, 8.535], [1.476, 1.158, 12.085], [8.816, 0.837, 10.112], [6.54, 2.156, 12.306], [6.619, 6.899, 5.632], [10.466, 1.436, 12.629], [10.156, 1.124, 9.266], [7.202, 7.965, 11.283], [3.594, 10.123, 8.055], [2.75, 7.057, 5.795], [10.61, 5.424, 12.213], [8.388, 4.285, 11.36], [8.344, 9.836, 9.921], [6.418, 1.572, 5.055], [9.166, 7.465, 5.2], [9.228, 1.116, 11.632], [3.431, 10.082, 6.449], [10.021, 4.987, 5.69], [7.791, 7.989, 5.915], [2.642, 0.963, 6.085], [6.151, 4.342, 5.081], [6.517, 0.387, 7.399], [5.678, 8.05, 10.586], [4.323, 7.986, 16.556], [4.34, 0.044, 9.389], [3.012, 1.363, 11.696], [9.66, 3.036, 7.61], [9.98, 4.089, 11.508], [9.029, 7.041, 8.361], [10.364, 6.546, 5.83], [6.956, 3.012, 5.624], [6.589, 1.735, 8.285], [8.534, 3.008, 5.228], [9.867, 3.431, 6.035], [8.794, 4.824, 14.147], [8.651, 8.564, 10.85], [7.341, 9.453, 5.362], [6.714, 7.334, 24.669], [9.106, 9.082, 22.662], [3.906, 0.333, 24.617], [6.743, 3.648, 18.927], [6.385, 2.083, 22.858], [10.523, 0.33, 23.148], [6.713, 0.334, 24.67], [3.857, 9.084, 22.66], [2.854, 7.601, 18.068], [2.174, 5.802, 19.344], [5.038, 3.933, 20.836], [3.741, 2.216, 20.408], [8.708, 5.702, 20.631], [7.858, 9.082, 24.247], [2.565, 0.569, 20.148], [9.172, 1.967, 20.602], [5.272, 7.333, 23.143], [6.126, 5.43, 12.2], [3.69, 9.341, 20.628], [4.468, 6.286, 18.52], [10.281, 0.54, 13.969], [6.385, 5.582, 22.857], [3.856, 2.084, 22.66], [1.464, 0.33, 24.673], [3.856, 5.586, 22.661], [10.656, 0.56, 17.096], [9.154, 3.834, 24.622], [5.067, 5.942, 16.296], [2.61, 5.58, 24.248], [6.713, 3.834, 24.671], [1.134, 9.082, 22.86], [4.852, 9.125, 19.055], [7.859, 5.582, 24.248], [2.609, 2.081, 24.248], [9.521, 6.271, 16.61], [7.858, 2.082, 24.248], [1.464, 3.831, 24.676], [3.905, 3.833, 24.616], [5.968, 8.423, 14.359], [4.67, 7.338, 20.982], [9.106, 2.084, 22.663], [6.214, 2.054, 16.154], [7.909, 3.482, 20.563], [3.906, 7.334, 24.619], [10.522, 7.331, 23.148], [5.273, 3.834, 23.144], [5.038, 0.401, 20.988], [10.403, 3.765, 21.075], [7.593, 7.471, 20.766], [3.81, 5.505, 20.508], [1.134, 5.581, 22.861], [5.277, 2.075, 19.069], [2.105, 8.592, 19.664], [10.003, 8.972, 18.749], [1.133, 2.081, 22.863], [6.294, 0.214, 19.09], [6.946, 5.53, 19.514], [2.579, 2.899, 18.616], [1.466, 7.331, 24.672], [2.61, 9.08, 24.247], [10.522, 3.831, 23.149], [6.913, 6.864, 17.161], [9.155, 7.333, 24.622], [9.155, 0.332, 24.62], [7.483, 8.995, 18.743], [8.919, 8.964, 20.499], [5.273, 0.334, 23.145], [0.913, -0.122, 18.977], [6.384, 9.084, 22.857], [10.382, 0.172, 20.901], [9.106, 5.585, 22.663], [10.107, 5.445, 19.258], [2.244, 9.748, 17.429], [7.83, 0.407, 20.45], [5.568, 3.071, 14.4], [5.44, 6.804, 13.359], [2.467, 3.85, 20.841], [5.035, 9.515, 15.569], [0.99, 4.186, 19.464], [8.576, 8.068, 17.227], [9.422, 9.023, 12.178], [0.901, 9.012, 14.97], [4.201, 2.102, 16.568], [6.202, 7.38, 19.181], [8.489, 3.983, 17.85], [10.472, 2.238, 19.052], [1.57, 0.063, 15.826], [10.079, 7.341, 21.096], [8.054, 2.729, 15.618], [4.738, 7.879, 11.904], [5.919, 0.634, 14.557], [6.047, 4.135, 16.981], [1.514, 6.896, 16.902], [2.72, 3.128, 16.725], [8.565, 9.144, 15.527], [6.951, 5.366, 10.081], [9.79, 7.198, 13.945], [3.364, 10.175, 15.103], [4.009, 1.254, 12.945], [9.269, 2.297, 17.173], [4.042, 6.378, 14.389], [0.845, 4.267, 17.28], [3.42, 4.775, 16.348], [9.723, 9.051, 14.098], [5.877, 0.0, 16.963], [7.944, 4.959, 16.141], [1.722, 1.985, 15.531], [7.17, 3.975, 13.108]]}, "run_times": ["melt and quench of 2 cells with the learned potential PET-MAD, 64 runs (180 atoms): 2,666 to 7,675 s each on 4 vCPUs (AMD EPYC, Intel Xeon).", "r²SCAN relaxation, 128 runs (180 atoms): 144 to 955 s each on 16 vCPUs (AMD EPYC, Intel Xeon).", "HSE06 single point, 4 runs (180 atoms): 532 to 933 s each on 16 vCPUs (AMD EPYC)."]}